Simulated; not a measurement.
{"formula": "Cs3NaNp2O9", "space_group": "P-3m1", "property": "electric field gradients and quadrupole couplings", "method": {"name": "r²SCAN", "program": "dft", "known_error": "In our tests on 74 crystals, 83 quadrupole couplings of various elements lay typically 10% from the measured ones, and within 25% four times in five, though small ones can be far off."}, "notes": ["The gradients are for atoms at rest. Vzz is the tensor's principal value of largest size. A coupling is the size of eQVzz/h, for the isotope's tabulated quadrupole moment Q (Stone, IAEA, INDC(NDS)-0833, 2021). A site's number counts its element's sites in the structure's order. The gradients are calculated with harder PAW data than usual, which can change the gradients at elements other than Np by about a tenth.", "Spin–orbit coupling is left out, which can move the gradients at and beside Np. In our tests it moved some heavy elements' by next to nothing, and Bi's in Bi₂Se₃ by over half.", "The remaining notes are on the crystal's structure and ground state.", "Where empty 5f levels set the gap, that in r²SCAN can be far narrower than a hybrid functional's, and we haven't tested it against measurement.", "With spin–orbit coupling a gap in r²SCAN is usually too narrow, so it needn't be nearer the real one than the gap without."], "structure": {"cell": {"a": 6.277, "c": 7.759}, "sites": [["Cs", "1a", 0, 0, 0], ["Cs", "2d", "1/3", "2/3", 0.3513], ["Na", "1b", 0, 0, 0.5], ["Np", "2d", "1/3", "2/3", 0.8478], ["O", "3e", 0.5, 0, 0], ["O", "6i", 0.1888, 0.8112, 0.704]], "relaxed_in": "r²SCAN", "starting_structure": "a calculated one from the Alexandria database"}, "values": {"sites": {"Cs1": {"Vzz_1e21_V_per_m2": 0.076, "asymmetry": 0.0, "isotope": "133Cs", "quadrupole_coupling_size_MHz": 0.0063, "highest_NQR_line_MHz": 0.0014}, "Cs2": {"Vzz_1e21_V_per_m2": -0.37, "asymmetry": 0.0, "isotope": "133Cs", "quadrupole_coupling_size_MHz": 0.031, "highest_NQR_line_MHz": 0.007}, "Na": {"Vzz_1e21_V_per_m2": -0.28, "asymmetry": 0.0, "isotope": "23Na", "quadrupole_coupling_size_MHz": 0.693, "highest_NQR_line_MHz": 0.346}, "Np": {"Vzz_1e21_V_per_m2": 24.1, "asymmetry": 0.0, "Vzz_axis": "along c"}, "O1": {"Vzz_1e21_V_per_m2": 6.22, "asymmetry": 0.02, "isotope": "17O", "quadrupole_coupling_size_MHz": 3.85, "highest_NQR_line_MHz": 1.15}, "O2": {"Vzz_1e21_V_per_m2": 2.75, "asymmetry": 0.06, "isotope": "17O", "quadrupole_coupling_size_MHz": 1.7, "highest_NQR_line_MHz": 0.511}}}, "ground_state": {"method": "r²SCAN", "program": "dft", "energy_above_hull_meV_per_atom": 85, "magnetic_order": "none"}, "run_times": {"this_property": ["r²SCAN single point with electric field gradients (15 atoms, 144 k-points, 800 eV cutoff): 2.4 min on 4 vCPUs (Intel Xeon)."]}}